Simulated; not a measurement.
{"formula": "WCr3B2", "space_group": "Fmm2", "property": "electric field gradients and quadrupole couplings", "method": {"name": "r²SCAN", "program": "dft", "known_error": "In our tests on 74 crystals, none a known magnet or with a U, 83 quadrupole couplings lay typically 10% from the measured ones, but small ones can be far off, and in four salts with nearly degenerate d orbitals Fe's Mössbauer splittings were mostly 1.6 to 3 times too large."}, "notes": ["The gradients are for atoms at rest. Vzz is the tensor's principal value of largest size. A coupling is the size of eQVzz/h, for the isotope's tabulated quadrupole moment Q (Stone, IAEA, INDC(NDS)-0833, 2021). A site's number counts its element's sites in the structure's order.", "Spin–orbit coupling is left out, which can move the gradients at and beside W. In our tests it moved some heavy elements' by next to nothing, and Bi's in Bi₂Se₃ by over half.", "We haven't compared a gradient at W with measurement, so the known error doesn't cover it.", "The gradients are those of the magnetic state, whose order, uneven filling of the orbitals or slight distortion can give a site a gradient or an asymmetry that the structure's symmetry forbids. Where it makes a site's atoms differ, the largest is given. An NQR line leaves out the hyperfine field of that order, which would split it.", "The remaining notes are on the crystal's structure and ground state.", "r²SCAN puts the magnetic metals Cr, Fe and Co too low in energy beside many of their compounds, so one that has been made can seem unstable, most of all where that element is among its competing phases.", "r²SCAN can give a metal moments that are too large, or that the real one lacks, and can choose the wrong order."], "caution": "Some of these results are doubtful; see the notes after them.", "values": {"sites": {"W": {"Vzz_1e21_V_per_m2": -6.15, "asymmetry": 0.98}, "Cr1": {"Vzz_1e21_V_per_m2": 3.69, "asymmetry": 0.56, "isotope": "53Cr", "quadrupole_coupling_size_MHz": 13.4, "highest_NQR_line_MHz": 7.02}, "Cr2": {"Vzz_1e21_V_per_m2": 1.72, "asymmetry": 0.81, "isotope": "53Cr", "quadrupole_coupling_size_MHz": 6.25, "highest_NQR_line_MHz": 3.45}, "B": {"Vzz_1e21_V_per_m2": 1.17, "asymmetry": 0.29, "Vzz_axis": "towards a neighbouring B", "isotope": "11B", "quadrupole_coupling_size_MHz": 1.14, "highest_NQR_line_MHz": 0.58}}}, "structure": {"cell": {"a": 4.396, "b": 7.476, "c": 7.443}, "sites": [["W", "4a", 0, 0, 0], ["Cr", "4a", 0, 0, 0.3335], ["Cr", "8c", 0, 0.1702, 0.6614], ["B", "8b", 0.25, 0.25, 0.4088]], "relaxed_in": "r²SCAN", "starting_structure": "a calculated one from the Open Quantum Materials Database"}, "ground_state": {"method": "r²SCAN", "program": "dft", "energy_above_hull_meV_per_atom": 106, "magnetic_order": "antiferromagnetic"}, "notes_on_the_results": {"notes": ["By Löwdin's projections, B's p orbital along the axis of Vzz holds 0.75 electrons, and the two across it 0.98 each on average. These counts move charge from anions to cations, so they compare only between sites with like neighbours, and to about 0.03 electron. In our tests such counts followed large changes of a gradient, but not always those of about 10%.", "At W, Cr1 and Cr2, a coarser mesh of k-points may change the gradient by up to a quarter, or by 0.04 × 10²¹ V/m² where it is small.", "Where the asymmetry is near 1, Vzz's sign and axis say little."]}, "run_times": {"this_property": ["r²SCAN single point with electric field gradients, 2 runs (6 atoms, spin-polarised): 93 s (2,880 k-points) and 3.9 min (19×19×19 k-mesh) on 16 vCPUs (AMD EPYC).", "r²SCAN single point (6 atoms, 1,372 k-points, spin-polarised): 55 s on 16 vCPUs (AMD EPYC).", "Together these used 1.7 vCPU-hours."]}}